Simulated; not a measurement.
{"material": "amorphous SiO₂/largely crystalline HfO₂ with an oxide layer of 50% Be and 50% Y", "family": "dipole layers between amorphous silica and largely crystalline hafnia", "design": {"dopant": "Be", "codopant": "Y", "share": 50}, "added_cations_1e14_per_cm2": {"Be": 3.63, "Y": 3.63}, "method": "Learned potentials made this structure. NEP89 quenched the two films, and PET-MAD relaxed them, and then, with every mass set to 25 u, melted the middle of the stack at 5000 K, held it at 3200 K for 4.5 ps, cooled it to 1400 K in 9 ps and then to 100 K, and relaxed it. r²SCAN at 500 eV (PAW, Γ point, dipole correction) then relaxed it for up to 12 steps, towards 0.12 eV/Å. Atoms tagged 0 stayed where the potentials put them, and those tagged 2 moved as one body. The undoped stacks' and crystalline oxides' values were calculated beforehand in the DFT code, with the same PAW files. A threshold shift is the vacuum step of a blank, which is the same stack with a layer of HfO₂, less this stack's.", "check_against_measurements": "This method missed its check: for six elements, differences between mean shifts were 0.32 V off, where 0.25 was allowed and predicting no change gives 0.44. That supports a large change's direction, and not its size. The other quantities are unchecked. No measured shift was compared for Be. Measured with Y alone, in other stacks: −0.14 V for 0.1 nm of its oxide, and −0.22 V for 0.7 nm (Zheng et al., IEEE Transactions on Electron Devices, 2022).", "limits": "There is no silicon channel, gate metal or fixed charge, and the layer was put at the interface by hand. The potentials have no explicit long-range electrostatics. PET-MAD's energies favour large dipoles more than r²SCAN's do, so it probably exaggerates differences between layers. The slab's free faces can set its gap. The melt's height is fixed by an assumed volume for each oxide, which the added thickness mostly repeats.", "note": "This is one small glass. Its step scatters from glass to glass by 0.6 to 1.2 V, depending on the layer, so only the mean of many is a prediction. A state's shares are as the DFT code divides it among the atoms, and another division would give other shares.", "zero_of_the_shifts": "The blank only adds HfO₂ to HfO₂, which should shift nothing, yet its vacuum step lies 0.26 ± 0.05 V from that of the stack with no layer, for an unknown cause. So the zero of these shifts is unsure by about that much, and those from the blank were mostly more negative than the measured ones. This layer's mean shift is negative from the blank and positive from the stack with no layer, so the calculation doesn't show which way it moves a threshold.", "threshold_shift_of_all_cells_V": {"mean": -0.148, "standard_error": 0.07, "cells": 128, "mean_from_the_stack_with_no_layer": 0.117}, "r2SCAN": {"vacuum_step_hafnia_less_silica_eV": -2.519, "slab_gap_eV": 3.465, "highest_filled_state_shares": {"Si": 0.04, "O": 0.94, "Hf": 0.0, "Be": 0.02, "Y": 0.0}, "lowest_empty_state_shares": {"Si": 0.0, "O": 0.4, "Hf": 0.59, "Be": 0.0, "Y": 0.01}, "threshold_shift_V": 0.903, "largest_force_left_eV_per_angstrom": 1.276, "dopants": {"Be": {"effective_coordination_number": 3.11, "oxygen_bond_angstrom": 1.54, "share_of_its_oxygens_on_Si": 0.58, "share_of_its_oxygens_on_Hf": 0.42}, "Y": {"effective_coordination_number": 4.45, "oxygen_bond_angstrom": 2.229, "share_of_its_oxygens_on_Si": 0.32, "share_of_its_oxygens_on_Hf": 0.74}}, "Si_O_Si_bridges": 41, "oxygens_on_one_Si": 14, "O_O_bonds": 0}, "structure_from_the_learned_potentials": {"cell_angstrom": [10.5, 10.5, 28.0], "elements": "Si O Si O O O O O O Si O O O O Si Si O Si O Si O O O O Si O Si Si O O Si O O Si Si Si O O O Si O Si O O O Si Si Si Si O O O O O O O O O O O Si Si O O Si O O Si O O O O Hf O O O O O O O O O O O Hf Hf Hf O Hf O O O O O Hf Hf O O Hf O Hf O O O Hf O O O O Hf Hf O O Hf O O O O Hf Hf O O Hf Hf O O Hf O O Hf O O O Hf Hf O O O Hf O Hf O Hf O Be O Y Y O O Be Y O O O O O O O Be Y Be", "tags": "111010101100101011100001100001100000100110101101111001101110001000011100111121222112111212221112212122221211222122212111211211122111122112212222111111111111111111", "positions_angstrom": [[6.37, 8.033, 11.214], [10.301, 1.138, 10.277], [2.521, 8.594, 11.604], [9.895, 1.526, 6.038], [5.359, 0.997, 11.157], [2.95, 8.216, 5.316], [7.992, 7.737, 11.238], [3.954, 6.67, 8.74], [9.26, 3.138, 11.768], [9.697, 1.3, 14.663], [7.539, 0.433, 5.269], [5.524, 9.154, 5.24], [1.442, 7.358, 11.589], [8.316, 4.594, 7.681], [6.74, 0.235, 11.177], [4.426, 3.384, 8.563], [3.512, 5.684, 13.109], [7.21, 4.484, 8.876], [2.022, 2.322, 10.382], [0.412, 2.685, 6.581], [1.203, 8.597, 7.227], [1.874, 0.763, 8.205], [1.94, 2.366, 6.164], [7.444, 5.923, 9.573], [8.3, 6.204, 10.915], [10.326, 4.081, 6.016], [7.068, 9.426, 5.711], [8.041, 10.284, 8.31], [0.317, 2.795, 8.209], [5.79, 8.275, 9.704], [9.522, 1.549, 11.655], [9.375, 7.399, 7.261], [2.1, 6.208, 6.81], [9.219, 7.242, 5.644], [4.06, 9.236, 5.97], [2.875, 1.327, 7.015], [10.181, 1.219, 13.121], [3.12, 4.274, 8.235], [8.546, 5.795, 5.318], [7.706, 3.64, 11.734], [6.357, 9.41, 12.068], [1.636, 7.568, 6.037], [7.786, 5.221, 12.092], [5.764, 4.244, 8.21], [7.341, 3.438, 10.138], [3.36, 4.204, 13.701], [8.265, 1.59, 6.146], [4.345, 8.203, 9.007], [0.598, 6.813, 10.337], [4.372, 3.31, 10.164], [7.444, 10.267, 9.771], [0.289, 7.352, 5.111], [3.415, 0.221, 5.971], [9.876, 5.908, 10.812], [3.291, 8.724, 10.144], [9.588, 9.929, 7.975], [3.083, 3.213, 12.473], [5.617, 6.86, 11.938], [8.063, 0.891, 11.843], [7.849, 1.303, 7.725], [10.303, 8.498, 8.024], [2.657, 5.803, 8.284], [1.494, 5.887, 9.386], [7.112, 9.356, 7.343], [8.732, 4.411, 6.137], [4.313, 8.902, 7.521], [8.168, 8.371, 5.109], [1.0, 1.737, 9.279], [1.897, 10.03, 11.833], [0.031, 8.102, 9.55], [4.19, 2.051, 7.661], [7.878, 3.098, 5.645], [1.979, 10.17, 15.352], [7.521, 4.701, 15.033], [10.067, 5.244, 16.808], [0.306, 3.111, 18.25], [0.835, 4.277, 22.89], [7.498, 8.435, 18.042], [4.337, 4.277, 22.89], [0.836, 9.526, 22.89], [9.588, 1.868, 20.881], [5.878, 6.029, 17.055], [4.359, 5.77, 19.182], [7.836, 9.525, 22.889], [7.736, 9.945, 16.485], [4.392, 4.486, 17.467], [6.138, 7.067, 18.705], [4.338, 9.525, 22.89], [4.498, 9.899, 17.417], [6.087, 9.843, 21.07], [6.085, 1.87, 20.881], [9.588, 9.842, 21.069], [2.693, 3.242, 17.197], [8.611, 8.453, 15.367], [2.686, 1.831, 18.712], [2.586, 8.375, 22.461], [4.333, 7.085, 22.828], [3.451, 8.201, 12.894], [9.588, 3.126, 22.463], [3.472, 8.835, 15.82], [4.337, 5.71, 21.36], [7.839, 4.276, 22.891], [7.839, 7.084, 22.831], [4.338, 1.836, 22.837], [9.578, 1.523, 18.775], [2.586, 4.594, 21.072], [6.166, 0.618, 17.299], [4.58, 3.781, 14.728], [9.588, 4.59, 21.068], [6.087, 3.125, 22.464], [9.588, 8.374, 22.461], [7.761, 0.735, 19.366], [0.837, 7.084, 22.834], [4.338, 0.463, 21.365], [2.581, 7.121, 20.876], [4.374, 8.249, 18.494], [0.838, 1.835, 22.836], [2.956, 0.731, 14.184], [6.531, 3.137, 14.859], [0.986, 3.916, 16.298], [2.589, 1.873, 20.882], [2.742, 0.46, 17.129], [9.526, 4.741, 18.605], [2.587, 3.127, 22.465], [0.776, 5.776, 19.26], [0.915, 0.753, 19.295], [2.46, 6.977, 18.67], [6.088, 4.593, 21.072], [6.088, 7.118, 20.878], [6.276, 2.117, 18.693], [7.932, 5.942, 19.208], [1.138, 8.314, 18.251], [8.19, 3.122, 18.6], [7.838, 0.46, 21.363], [0.836, 5.712, 21.36], [8.1, 1.244, 15.166], [4.299, 0.579, 19.17], [7.837, 1.834, 22.832], [0.838, 0.463, 21.364], [0.984, 8.311, 14.889], [7.839, 5.71, 21.361], [9.59, 7.118, 20.878], [6.087, 8.375, 22.46], [2.588, 9.846, 21.073], [4.5, 6.925, 12.926], [6.776, 3.0, 12.897], [9.647, 8.48, 18.912], [2.581, 6.867, 14.765], [9.364, 10.34, 17.656], [4.999, 7.111, 14.53], [3.066, 3.351, 10.869], [7.008, 6.717, 15.229], [2.785, 5.935, 16.959], [5.94, 3.225, 16.955], [10.451, 2.494, 15.452], [2.023, 4.507, 14.677], [10.374, 10.422, 15.241], [5.94, 9.07, 15.941], [4.429, 3.099, 18.981], [10.072, 8.855, 15.038], [3.384, 1.026, 12.032], [4.816, 8.48, 15.11]]}, "structure_after_r2SCAN": {"cell_angstrom": [10.5, 10.5, 28.0], "elements": "Si O Si O O O O O O Si O O O O Si Si O Si O Si O O O O Si O Si Si O O Si O O Si Si Si O O O Si O Si O O O Si Si Si Si O O O O O O O O O O O Si Si O O Si O O Si O O O O Hf O O O O O O O O O O O Hf Hf Hf O Hf O O O O O Hf Hf O O Hf O Hf O O O Hf O O O O Hf Hf O O Hf O O O O Hf Hf O O Hf Hf O O Hf O O Hf O O O Hf Hf O O O Hf O Hf O Hf O Be O Y Y O O Be Y O O O O O O O Be Y Be", "tags": "111010101100101011100001100001100000100110101101111001101110001000011100111121222112111212221112212122221211222122212111211211122111122112212222111111111111111111", "positions_angstrom": [[6.383, 7.969, 11.042], [10.381, 1.023, 10.237], [2.742, 8.301, 11.744], [9.895, 1.526, 6.038], [5.857, 1.043, 10.889], [2.95, 8.216, 5.316], [7.988, 7.681, 11.307], [3.954, 6.67, 8.74], [9.277, 3.014, 11.609], [10.245, 0.911, 14.536], [7.539, 0.433, 5.269], [5.524, 9.154, 5.24], [1.494, 7.289, 11.566], [8.316, 4.594, 7.681], [7.067, 0.097, 11.199], [4.426, 3.384, 8.563], [4.024, 5.132, 12.954], [7.213, 4.493, 8.856], [2.018, 2.307, 10.387], [0.412, 2.685, 6.581], [1.203, 8.597, 7.227], [1.874, 0.763, 8.205], [1.94, 2.366, 6.164], [7.496, 5.919, 9.576], [8.311, 6.157, 10.937], [10.326, 4.081, 6.016], [7.068, 9.426, 5.711], [8.041, 10.284, 8.31], [0.317, 2.795, 8.209], [5.872, 8.349, 9.545], [9.704, 1.461, 11.651], [9.375, 7.399, 7.261], [2.1, 6.208, 6.81], [9.219, 7.242, 5.644], [4.06, 9.236, 5.97], [2.875, 1.327, 7.015], [10.599, 1.42, 13.024], [3.12, 4.274, 8.235], [8.546, 5.795, 5.318], [7.743, 3.545, 11.686], [6.283, 9.336, 11.952], [1.636, 7.568, 6.037], [7.852, 5.144, 12.158], [5.764, 4.244, 8.21], [7.334, 3.469, 10.116], [3.877, 3.693, 13.635], [8.265, 1.59, 6.146], [4.388, 8.2, 8.985], [0.612, 6.804, 10.319], [4.436, 3.202, 10.143], [7.779, 10.071, 9.851], [0.289, 7.352, 5.111], [3.415, 0.221, 5.971], [9.894, 5.924, 10.846], [3.449, 8.762, 10.296], [9.588, 9.929, 7.975], [3.515, 2.638, 12.486], [5.614, 6.677, 11.43], [8.388, 0.568, 12.03], [7.849, 1.303, 7.725], [10.303, 8.498, 8.024], [2.657, 5.803, 8.284], [1.477, 5.882, 9.359], [7.112, 9.356, 7.343], [8.732, 4.411, 6.137], [4.313, 8.902, 7.521], [8.168, 8.371, 5.109], [1.03, 1.742, 9.264], [2.334, 9.698, 12.452], [0.054, 8.106, 9.56], [4.19, 2.051, 7.661], [7.878, 3.098, 5.645], [2.708, 9.646, 14.581], [8.271, 4.035, 14.797], [10.617, 4.8, 16.535], [0.96, 2.732, 18.12], [1.441, 3.814, 22.487], [8.138, 7.948, 17.707], [4.943, 3.815, 22.487], [1.442, 9.064, 22.487], [10.194, 1.405, 20.478], [6.484, 5.562, 16.617], [4.993, 5.29, 18.794], [8.442, 9.062, 22.486], [8.241, 9.387, 16.209], [4.976, 3.972, 17.05], [6.711, 6.578, 18.277], [4.944, 9.063, 22.487], [4.989, 9.432, 16.977], [6.693, 9.38, 20.667], [6.691, 1.407, 20.478], [10.194, 9.38, 20.666], [3.25, 2.76, 16.876], [9.135, 8.015, 14.974], [3.254, 1.291, 18.281], [3.192, 7.913, 22.058], [4.939, 6.623, 22.425], [3.72, 7.645, 12.84], [10.194, 2.663, 22.06], [4.004, 8.241, 15.431], [4.943, 5.248, 20.957], [8.445, 3.814, 22.488], [8.445, 6.621, 22.428], [4.944, 1.373, 22.434], [10.198, 1.068, 18.288], [3.192, 4.132, 20.669], [6.682, 0.16, 16.913], [5.038, 3.426, 14.785], [10.194, 4.127, 20.665], [6.693, 2.663, 22.061], [10.194, 7.912, 22.058], [8.402, 0.241, 18.944], [1.443, 6.621, 22.431], [4.944, 0.001, 20.962], [3.187, 6.659, 20.474], [4.957, 7.78, 18.094], [1.444, 1.372, 22.433], [4.196, 0.196, 13.927], [7.086, 2.598, 14.715], [1.511, 3.439, 16.141], [3.195, 1.41, 20.479], [3.278, -0.01, 16.618], [10.084, 4.287, 18.331], [3.193, 2.665, 22.062], [1.378, 5.378, 18.891], [1.483, 0.236, 18.887], [3.111, 6.516, 18.318], [6.694, 4.13, 20.669], [6.694, 6.656, 20.475], [6.866, 1.613, 18.332], [8.46, 5.438, 18.84], [1.838, 7.886, 17.936], [8.81, 2.642, 18.224], [8.444, -0.002, 20.96], [1.442, 5.25, 20.958], [8.646, 0.814, 14.968], [4.85, 0.058, 18.772], [8.443, 1.371, 22.429], [1.444, 0.0, 20.961], [1.449, 7.758, 14.597], [8.445, 5.247, 20.958], [10.196, 6.656, 20.476], [6.693, 7.913, 22.057], [3.194, 9.384, 20.67], [4.885, 6.428, 12.694], [6.866, 2.801, 12.79], [10.34, 8.07, 18.51], [2.957, 6.318, 14.596], [9.988, 9.849, 17.19], [5.734, 6.64, 14.056], [3.22, 3.041, 10.962], [7.694, 6.086, 14.744], [3.364, 5.424, 16.64], [6.638, 2.801, 16.688], [10.942, 1.86, 15.662], [2.457, 3.988, 14.466], [11.018, 9.978, 14.662], [6.45, 8.568, 15.641], [5.02, 2.572, 18.565], [10.605, 8.436, 14.669], [4.048, 0.614, 11.837], [5.404, 7.902, 14.778]]}, "run_times": ["melt and quench of 2 cells with the learned potential PET-MAD, 64 runs (162 atoms): 2,547 to 5,842 s each on 4 vCPUs (AMD EPYC, Intel Xeon).", "r²SCAN relaxation, 128 runs (162 atoms): 96 to 943 s each on 16 vCPUs (AMD EPYC, Intel Xeon).", "HSE06 single point, 4 runs (162 atoms): 410 to 901 s each on 16 vCPUs (AMD EPYC, Intel Xeon)."]}